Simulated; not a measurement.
{"formula": "Y3Co7Ga2", "space_group": "R-3m", "property": "relaxed structure and formation energy", "method": {"name": "r²SCAN", "program": "dft", "known_error": "On magnetic metals in our tests, it missed measured formation enthalpies by 0.08 eV per atom and volumes by 2% on average. Its competing phases and elements may have used any of our builds. Put on one zero, their energies agreed within 0.13 meV per atom in nine of ten, but about one magnetic run in fifty ended in another state."}, "notes": ["A learned potential took the relaxation's first steps, and DFT finished it. No distortion of lower symmetry was looked for, except any that an order of spins or orbitals brings, so the crystal may be unstable against one.", "The hull is built from a list of measured and predicted phases of these elements, in the same method. Most of those were relaxed by a learned potential and then loosely by DFT, which in a few left the potential's cell as it was.", "In our tests the cohesive energies of 22 transition metals missed by 0.4 eV per atom on average, and a compound carries its elements' errors in proportion.", "The states at the Fermi level are averaged over about 0.1 eV.", "A label such as Y1 counts that element's sites, in the structure's order.", "The formation energy is relative to hcp Y (ferromagnetic in r²SCAN, unlike the real metal; the moments lower that metal by about 40 meV per Y atom), ferromagnetic fcc Co (lower in r²SCAN than its usual form) and α-Ga.", "Our list of phases has no other structure of this formula, so none was compared.", "r²SCAN puts the magnetic metals Cr, Fe and Co too low in energy beside many of their compounds, so one that has been made can seem unstable, most of all where that element is among its competing phases. In our tests, the formation energies of CoSb, Co₂P, Zr₂Co, HfCo₂, FeGe, FeSi and Cr₃Si lay about 0.1 to 0.2 eV per atom above measured ones, but those of Pt's alloys with Cr or Fe (CrPt₃, FePt, FePt₃ and Fe₃Pt) lay about as far below.", "r²SCAN can give a metal moments that are too large, or that the real one lacks, and can choose the wrong order."], "structure": {"cell": {"a": 5.158, "c": 23.656}, "sites": [["Y", "3a", 0, 0, 0], ["Y", "6c", 0, 0, 0.1403], ["Co", "3b", 0, 0, 0.5], ["Co", "18h", 0.1643, 0.8357, 0.4165], ["Ga", "6c", 0, 0, 0.3312]], "relaxed_in": "r²SCAN", "before_relaxation": {"source": "a calculated one from the Alexandria database", "space_group": "R-3m", "cell": {"a": 5.152, "c": 23.608}, "sites": [["Y", "3a", 0, 0, 0], ["Y", "6c", 0, 0, 0.1403], ["Co", "3b", 0, 0, 0.5], ["Co", "18h", 0.1657, 0.8343, 0.4166], ["Ga", "6c", 0, 0, 0.333]]}}, "values": {"formation_energy_eV_per_atom": -0.222, "energy_above_hull_meV_per_atom": 84, "cohesive_energy_eV_per_atom": 4.48, "band_gap_eV": 0.0, "states_at_fermi_level_per_eV_per_atom": 0.6, "unenhanced_sommerfeld_coefficient_mJ_per_K2_per_mol_of_atoms": 1.42, "density_g_per_cm3": 7.48, "volume_Å3_per_atom": 15.14, "magnetic_order": "antiferromagnetic", "kind_of_order_is_decided_in_this_method": true, "net_moment_μB_per_formula_unit": 0.0, "dimensions_of_bonding": 3, "is_polar": false, "nearest_neighbours_Å": {"Co–Ga": 2.44, "Co–Co": 2.46, "Y–Co": 2.91, "Y–Ga": 2.98}, "neighbours": {"Y1": "6 Ga at 2.98 Å, 12 Co at 3.24 Å and 2 Y at 3.32 Å", "Y2": "12 Co (6 at 2.91, 3 at 3.01 and 3 at 3.04 Å) and 4 Y (3 at 3.23 and 1 at 3.32 Å)", "Co1": "6 Co at 2.46 Å and 6 Y at 3.04 Å [icosahedron]", "Co2": "2 Ga at 2.44 and 2.50 Å, 5 Co (1 at 2.46, 2 at 2.54 and 2 at 2.61 Å) and 5 Y (2 at 2.91, 1 at 3.01 and 2 at 3.24 Å) [icosahedron]", "Ga": "6 Co (3 at 2.44 and 3 at 2.50 Å), 3 Y at 2.98 Å and 3 Ga at 2.98 Å"}, "lowest_mixture_of_other_formulas": [{"formula": "YCo11", "space_group": "I4_1/amd", "share_of_atoms": 0.52, "formation_energy_eV_per_atom": -0.06, "structure_is_from": "our own calculations"}, {"formula": "YGa", "space_group": "Cmcm", "share_of_atoms": 0.333, "formation_energy_eV_per_atom": -0.764, "structure_is_from": "the Materials Project"}, {"formula": "Y3Co8", "space_group": "Im-3m", "share_of_atoms": 0.147, "formation_energy_eV_per_atom": -0.14, "structure_is_by_analogy": true}], "energy_above_that_mixture_meV_per_atom": 84}, "notes_on_the_results": {"notes": ["The relaxed crystal is itself among the listed phases, one from Alexandria."]}, "run_times": {"relaxation_and_ground_state": ["The learned potential PET-OMat, first guess at the structure, which DFT may not use (12 atoms): 15 s on 4 vCPUs (AMD EPYC).", "r²SCAN single point, 8 runs (12 atoms): from 13 s (49 k-points, spin-polarised) to 55 s (256 k-points, spin-polarised, light settings) on 4 vCPUs (AMD EPYC), summing to 4.7 min.", "r²SCAN single point, 18 runs (spin-polarised): from 14 s to 66 s (both of those: 12 atoms, 256 k-points, light settings) on 16 vCPUs (AMD EPYC), summing to 9.0 min.", "r²SCAN relaxation, 7 runs (spin-polarised): from 22 s (12 atoms, 500 k-points, 4 steps) to 5.9 min (48 atoms, 60 k-points, 12 steps) on 16 vCPUs (AMD EPYC), summing to 10 min.", "r²SCAN single point with band energies (24 atoms, 256 k-points, bands at 88 k-points, spin-polarised): 77 s on 16 vCPUs (AMD EPYC).", "Together these used 5.7 vCPU-hours."]}}